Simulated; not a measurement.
{"formula": "C15H10BrFO2S", "space_group": "P-1", "property": "electric field gradients and quadrupole couplings", "method": {"name": "r²SCAN+rVV10", "program": "dft", "known_error": "In our tests on 74 crystals, 83 quadrupole couplings of various elements lay typically 10% from the measured ones, and within 25% four times in five, though small ones can be far off."}, "notes": ["The gradients are for atoms at rest. Vzz is the tensor's principal value of largest size. A coupling is the size of eQVzz/h, for the isotope's tabulated quadrupole moment Q (Stone, IAEA, INDC(NDS)-0833, 2021). A site's number counts its element's sites in the structure's order.", "Our tests had no ²H. Where water or a CH₃, NH₃ or NH₄ group turns, a measured coupling is an average, and can be far smaller.", "The remaining notes are on the crystal's structure and ground state.", "In a crystal of molecules, the gap in r²SCAN+rVV10 was typically 35 to 45% narrower than by G₀W₀ in our tests."], "caution": "Some of these results are doubtful; see the notes after them.", "structure": {"cell": {"a": 7.866, "b": 8.063, "c": 10.806, "alpha": 92.9, "beta": 94.97, "gamma": 110.47}, "sites": [["C", "2i", 0.0114, 0.264, 0.4704], ["C", "2i", 0.025, 0.2488, 0.2419], ["C", "2i", 0.0387, 0.8376, 0.8763], ["C", "2i", 0.0578, 0.8239, 0.6534], ["C", "2i", 0.0617, 0.7321, 0.4189], ["C", "2i", 0.0853, 0.3768, 0.6714], ["C", "2i", 0.1036, 0.4293, 0.7985], ["C", "2i", 0.1857, 0.9983, 0.8931], ["C", "2i", 0.2011, 0.9874, 0.6743], ["C", "2i", 0.2387, 0.4335, 0.606], ["C", "2i", 0.267, 0.0757, 0.7909], ["C", "2i", 0.2761, 0.5358, 0.8523], ["C", "2i", 0.2999, 0.9861, 0.3012], ["C", "2i", 0.4106, 0.5413, 0.6591], ["C", "2i", 0.4278, 0.5927, 0.7855], ["H", "2i", -0.0117, 0.391, 0.8523], ["H", "2i", 0.0247, 0.2231, 0.0441], ["H", "2i", 0.1371, 0.3757, 0.2552], ["H", "2i", 0.1954, 0.9339, 0.2217], ["H", "2i", 0.2376, 0.0644, 0.9857], ["H", "2i", 0.2758, 0.0899, 0.3572], ["H", "2i", 0.3786, 0.2025, 0.7991], ["H", "2i", 0.4357, 0.0356, 0.2703], ["H", "2i", 0.4402, 0.326, 0.1668], ["H", "2i", 0.4727, 0.4201, 0.3934], ["O", "2i", 0.1941, 0.3648, 0.4847], ["O", "2i", 0.3173, 0.6675, 0.3068], ["S", "2i", 0.2963, 0.8064, 0.3954], ["Br", "2i", 0.3087, 0.6063, 0.026], ["F", "2i", 0.2761, 0.068, 0.5754]], "relaxed_in": "r²SCAN+rVV10", "starting_structure": "a measured one from the Crystallography Open Database"}, "values": {"sites": {"C1": {"Vzz_1e21_V_per_m2": -3.16, "asymmetry": 0.72}, "C2": {"Vzz_1e21_V_per_m2": 3.17, "asymmetry": 0.36}, "C3": {"Vzz_1e21_V_per_m2": 2.71, "asymmetry": 0.07}, "C4": {"Vzz_1e21_V_per_m2": -1.4, "asymmetry": 0.97}, "C5": {"Vzz_1e21_V_per_m2": 0.93, "asymmetry": 0.75}, "C6": {"Vzz_1e21_V_per_m2": 1.89, "asymmetry": 0.6}, "C7": {"Vzz_1e21_V_per_m2": 2.13, "asymmetry": 0.33}, "C8": {"Vzz_1e21_V_per_m2": 3.14, "asymmetry": 0.11}, "C9": {"Vzz_1e21_V_per_m2": -4.33, "asymmetry": 0.92}, "C10": {"Vzz_1e21_V_per_m2": -3.46, "asymmetry": 0.71}, "C11": {"Vzz_1e21_V_per_m2": 2.52, "asymmetry": 0.27}, "C12": {"Vzz_1e21_V_per_m2": -3.15, "asymmetry": 0.74}, "C13": {"Vzz_1e21_V_per_m2": 2.07, "asymmetry": 0.05}, "C14": {"Vzz_1e21_V_per_m2": 2.47, "asymmetry": 0.22}, "C15": {"Vzz_1e21_V_per_m2": 2.24, "asymmetry": 0.23}, "H1": {"Vzz_1e21_V_per_m2": 2.86, "asymmetry": 0.07, "isotope": "2H", "quadrupole_coupling_size_MHz": 0.198, "highest_NQR_line_MHz": 0.152}, "H2": {"Vzz_1e21_V_per_m2": 2.89, "asymmetry": 0.06, "isotope": "2H", "quadrupole_coupling_size_MHz": 0.2, "highest_NQR_line_MHz": 0.153}, "H3": {"Vzz_1e21_V_per_m2": 2.68, "asymmetry": 0.06, "isotope": "2H", "quadrupole_coupling_size_MHz": 0.186, "highest_NQR_line_MHz": 0.142}, "H4": {"Vzz_1e21_V_per_m2": 2.8, "asymmetry": 0.03, "isotope": "2H", "quadrupole_coupling_size_MHz": 0.193, "highest_NQR_line_MHz": 0.147}, "H5": {"Vzz_1e21_V_per_m2": 2.9, "asymmetry": 0.05, "isotope": "2H", "quadrupole_coupling_size_MHz": 0.2, "highest_NQR_line_MHz": 0.153}, "H6": {"Vzz_1e21_V_per_m2": 2.82, "asymmetry": 0.03, "isotope": "2H", "quadrupole_coupling_size_MHz": 0.195, "highest_NQR_line_MHz": 0.147}, "H7": {"Vzz_1e21_V_per_m2": 2.82, "asymmetry": 0.06, "isotope": "2H", "quadrupole_coupling_size_MHz": 0.195, "highest_NQR_line_MHz": 0.149}, "H8": {"Vzz_1e21_V_per_m2": 2.77, "asymmetry": 0.04, "isotope": "2H", "quadrupole_coupling_size_MHz": 0.191, "highest_NQR_line_MHz": 0.146}, "H9": {"Vzz_1e21_V_per_m2": 2.92, "asymmetry": 0.07, "isotope": "2H", "quadrupole_coupling_size_MHz": 0.202, "highest_NQR_line_MHz": 0.155}, "H10": {"Vzz_1e21_V_per_m2": 2.87, "asymmetry": 0.08, "isotope": "2H", "quadrupole_coupling_size_MHz": 0.199, "highest_NQR_line_MHz": 0.153}, "O1": {"Vzz_1e21_V_per_m2": 14.5, "asymmetry": 0.35, "isotope": "17O", "quadrupole_coupling_size_MHz": 9.01, "highest_NQR_line_MHz": 2.64}, "O2": {"Vzz_1e21_V_per_m2": 16.4, "asymmetry": 0.27, "isotope": "17O", "quadrupole_coupling_size_MHz": 10.2, "highest_NQR_line_MHz": 3.01}, "S": {"Vzz_1e21_V_per_m2": -20.0, "asymmetry": 0.2, "isotope": "33S", "quadrupole_coupling_size_MHz": 33.5, "highest_NQR_line_MHz": 16.9}, "Br": {"Vzz_1e21_V_per_m2": 73.8, "asymmetry": 0.07, "Vzz_axis": "towards a neighbouring C", "isotope": "79Br", "quadrupole_coupling_size_MHz": 551, "highest_NQR_line_MHz": 276}, "F": {"Vzz_1e21_V_per_m2": 27.1, "asymmetry": 0.17}}}, "ground_state": {"method": "r²SCAN+rVV10", "program": "dft", "energy_above_hull_meV_per_atom": 273, "magnetic_order": "none"}, "notes_on_the_results": {"notes": ["By Löwdin's projections, Br's p orbital along the axis of Vzz holds 1.19 electrons, and the two across it 1.94 each on average. These counts move charge from anions to cations, so they compare only between sites with like neighbours, and to about 0.03 electron. In our tests such counts followed large changes of a gradient, but not always those of about 10%.", "Where the asymmetry is near 1, Vzz's sign and axis say little."]}, "run_times": {"this_property": ["r²SCAN+rVV10 single point with electric field gradients (60 atoms, 64 k-points): 32 s on 16 vCPUs (AMD EPYC).", "r²SCAN+rVV10 single point (60 atoms, 64 k-points): 25 s on 16 vCPUs (AMD EPYC).", "Together these used 15 vCPU-minutes."]}}